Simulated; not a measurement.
{"formula": "ErRhSi", "space_group": "Pnma", "property": "optical response and colour of a metal", "method": {"name": "r²SCAN", "program": "our DFT code", "known_error": "In our tests on 21 metals, its reflectance near 633 nm missed the measured one by 4 percentage points in the median, but by 19 to 28 in copper, TiN and AuAl₂, and in an earlier test by 38 in VN."}, "notes": ["The spectrum is that of independent particles, without local fields or spin–orbit coupling. The free electrons' damping isn't calculated, but taken as 0.1 eV. The transitions between bands are smeared by 0.1 eV, and their lifetimes, which would smooth peaks and dips, are left out.", "A reflectance is a flat surface's at normal incidence, and the colour is that of its mirror reflection in daylight. They and ε are means over polarisations. The film is free-standing and has that mean ε, and the sunlight is AM1.5G. The sphere is far smaller than the wavelength, and a value for a range is a mean over photon energy. The dip is the lowest clear local minimum from 390 to 750 nm, and its place is only rough.", "The 4f electrons of Er are held in the core, so every transition from or to them is missing.", "The lowest plasmon is taken as the first energy at which ε₁ rises through zero with an ε₂ under 2, or under 5 if that zero is sharp. The strongest peak of energy loss can lie far higher. Over 8 eV ε₁ often grazes zero, so the plasmon can be many eV wide, and another zero could have counted. Its energy hasn't been tested against measurement.", "The remaining notes are on the crystal's structure and ground state.", "Er is calculated as trivalent, with its 4f electrons held in the core, so their moment and levels are left out. Its PAW file is pslibrary's, regenerated with an added f projector that was set by agreement with VASP."], "values": {"unscreened_plasma_energy_of_free_electrons_eV": 3.04, "least_unscreened_plasma_energy_over_polarisations_eV": 2.54, "polarisation_of_plasmon_and_onset": "along b", "lowest_plasmon_eV": 16.96, "interband_onset_eV": null, "reflectance_percent": {"450 nm": 43, "550 nm": 47, "633 nm": 42, "650 nm": 42}, "permittivity_at_633_nm": {"ε1": 5.5, "ε2": 13}, "dip_in_reflectance": {"wavelength_nm": 630, "reflectance_percent": 42}, "interband_ε2": {"0.5 eV": 36, "0.75 eV": 33, "1 eV": 32, "1.25 eV": 23, "1.5 eV": 18, "2 eV": 13, "3 eV": 12, "5 eV": 7.7}, "colour_CIELAB": {"L*": 73, "a*": -4, "b*": 2, "C*": 5}, "sunlight_absorbed_by_an_opaque_piece_percent": 50, "daylight_through_a_10_nm_film_percent": 29, "width_of_hyperbolic_range_eV": 0.0, "absorption_of_a_small_sphere_in_water_um2_per_um3": {"400 to 700 nm": 15, "700 to 1350 nm": 6.5}, "mean_interband_ε2_from_800_to_2500_nm": 28}, "structure": {"cell": {"a": 6.812, "b": 4.203, "c": 7.331}, "sites": [["Er", "4c", 0.0002, 0.25, 0.1911], ["Rh", "4c", 0.3468, 0.25, 0.9323], ["Si", "4c", 0.2049, 0.25, 0.6052]], "relaxed_in": "r²SCAN", "starting_structure": "a calculated one from the Materials Project"}, "ground_state": {"method": "r²SCAN", "program": "our DFT code", "energy_above_hull_meV_per_atom": 0, "magnetic_order_without_4f_moments": "none"}, "notes_on_the_results": {"notes": ["The free electrons' plasma energy is 3.04 eV (2.5 along a, 3.6 along b and 2.8 along c). The plasmon is given for light polarised along b, where the crystal conducts best. That polarisation's ε₁ first rises through zero at 0.71 eV, but with an ε₂ of 22 that is too damped to count as a plasmon. The lowest zero that is sharp, or has little loss, is the plasmon at 16.96 eV.", "Up to 8 eV, the mean ε₂ of the transitions between bands has a local peak of 37 at 0.5 eV. For light polarised along b, the ε₂ of the transitions between bands is already over 1 at 0.3 eV, the lowest energy that is looked at, so no onset is given. A clear window, in which it stays under 1 just above the plasmon, is looked for only where the plasmon lies under 5 eV.", "The absorption of a small sphere of it in water has no strong, clear peak between 0.5 and 5 eV, but rises to 52 μm² per μm³ by 5 eV. The sphere's plasmon needs ε₁ near −3.5 and a small ε₂.", "From 1.02 eV to 1.60 eV, ε₁ is negative for one polarisation and positive for another, and that is the widest of several such stretches. But to count as hyperbolic it has to be larger in size than ε₂ in both, and no such range is 0.05 eV wide. Within that stretch it comes nearest at 1.20 eV, where ε is 2.7 + 28i along a, 4.6 + 19i along b and −6.5 + 28i along c."]}, "run_times": {"this_property": ["Our DFT code, r²SCAN single point with independent-particle optics (12 atoms, 300 k-points, 102 empty bands): 30 min on 4 vCPUs (AMD EPYC)."]}}